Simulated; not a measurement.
{"formula": "VW2Al8", "space_group": "C2/m", "property": "electric field gradients and quadrupole couplings", "method": {"name": "r²SCAN", "program": "dft", "known_error": "In our tests on 74 crystals, none a known magnet or with a U, 83 quadrupole couplings lay typically 10% from the measured ones, but small ones can be far off, and in four salts with nearly degenerate d orbitals Fe's Mössbauer splittings were mostly 1.6 to 3 times too large."}, "notes": ["The gradients are for atoms at rest. Vzz is the tensor's principal value of largest size. A coupling is the size of eQVzz/h, for the isotope's tabulated quadrupole moment Q (Stone, IAEA, INDC(NDS)-0833, 2021). A site's number counts its element's sites in the structure's order.", "Spin–orbit coupling is left out, which can move the gradients at and beside W. In our tests it moved some heavy elements' by next to nothing, and Bi's in Bi₂Se₃ by over half.", "We haven't compared a gradient at W with measurement, so the known error doesn't cover it.", "The gradients are those of the magnetic state, whose order, uneven filling of the orbitals or slight distortion can give a site a gradient or an asymmetry that the structure's symmetry forbids. Where it makes a site's atoms differ, the largest is given. An NQR line leaves out the hyperfine field of that order, which would split it."], "caution": "Some of these results are doubtful; see the notes after them.", "values": {"sites": {"V": {"Vzz_1e21_V_per_m2": -4.61, "asymmetry": 0.47, "isotope": "51V", "quadrupole_coupling_size_MHz": 5.79, "highest_NQR_line_MHz": 1.21}, "W": {"Vzz_1e21_V_per_m2": -19.9, "asymmetry": 0.71}, "Al1": {"Vzz_1e21_V_per_m2": 1.87, "asymmetry": 0.94, "Vzz_axis": "along c", "isotope": "27Al", "quadrupole_coupling_size_MHz": 6.64, "highest_NQR_line_MHz": 1.77}, "Al2": {"Vzz_1e21_V_per_m2": -1.1, "asymmetry": 0.35, "Vzz_axis": "at 76° to its shortest bond (to Al)", "isotope": "27Al", "quadrupole_coupling_size_MHz": 3.91, "highest_NQR_line_MHz": 1.15}, "Al3": {"Vzz_1e21_V_per_m2": -0.54, "asymmetry": 0.73, "Vzz_axis": "at 49° to its shortest bond (to Al)", "isotope": "27Al", "quadrupole_coupling_size_MHz": 1.92, "highest_NQR_line_MHz": 0.53}, "Al4": {"Vzz_1e21_V_per_m2": 4.11, "asymmetry": 0.04, "Vzz_axis": "at 90° to its shortest bond (to W)", "isotope": "27Al", "quadrupole_coupling_size_MHz": 14.6, "highest_NQR_line_MHz": 4.37}}}, "structure": {"cell": {"a": 9.124, "b": 3.654, "c": 9.944, "beta": 101.54}, "sites": [["V", "2a", 0, 0, 0], ["W", "4i", 0.0928, 0, 0.6535], ["Al", "4i", 0.1858, 0, 0.2735], ["Al", "4i", 0.2735, 0, 0.9111], ["Al", "4i", 0.3675, 0, 0.5435], ["Al", "4i", 0.4576, 0, 0.1754]], "relaxed_in": "r²SCAN", "starting_structure": "a guess, made by putting other elements into another crystal's structure, and relaxing or resizing it with learned potentials"}, "ground_state": {"method": "r²SCAN", "program": "dft", "energy_above_hull_meV_per_atom": 19, "magnetic_order": "ferromagnetic"}, "notes_on_the_results": {"notes": ["By Löwdin's projections, Al1's p orbital along the axis of Vzz holds 0.68 electrons, and the two across it 0.77 each on average; Al2's p orbital along the axis of Vzz holds 0.83 electrons, and the two across it 0.75 each on average; Al4's p orbital along the axis of Vzz holds 0.56 electrons, and the two across it 0.77 each on average. These counts move charge from anions to cations, so they compare only between sites with like neighbours, and to about 0.03 electron. In our tests such counts followed large changes of a gradient, but not always those of about 10%.", "At V and W, a coarser mesh of k-points may change the gradient by up to a quarter, or by 0.04 × 10²¹ V/m² where it is small.", "Where the asymmetry is near 1, Vzz's sign and axis say little.", "The remaining notes are on the crystal's structure and ground state.", "DFT often gives a metal weak moments that the real one lacks, so this one's may not be real."]}, "run_times": {"this_property": ["r²SCAN single point with electric field gradients, 2 runs (11 atoms, spin-polarised): 34 s (540 k-points) and 42 s (1,152 k-points) on 16 vCPUs (AMD EPYC).", "r²SCAN single point (11 atoms, 540 k-points, spin-polarised): 40 s on 16 vCPUs (Intel Xeon).", "Together these used 31 vCPU-minutes."]}}